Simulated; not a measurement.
{"formula": "Ba2ScHO3", "space_group": "I4mm", "property": "relaxed structure and formation energy", "method": {"name": "r²SCAN", "program": "dft", "known_error": "On oxides and halides in our tests, it missed measured formation enthalpies by 0.07 eV per atom and volumes by 1% on average. Its competing phases and elements may have used any of our builds. Put on one zero, their energies agreed within 0.13 meV per atom in nine of ten, but about one magnetic run in fifty ended in another state."}, "notes": ["A learned potential took the relaxation's first steps, and DFT finished it. No distortion of lower symmetry was looked for, except any that an order of spins or orbitals brings, so the crystal may be unstable against one.", "The hull is built from a list of measured and predicted phases of these elements, in the same method. Most of those were relaxed by a learned potential and then loosely by DFT, which in a few left the potential's cell as it was.", "In our tests the cohesive energies of 22 transition metals missed by 0.4 eV per atom on average, and a compound carries its elements' errors in proportion.", "A label such as Ba1 counts that element's sites, in the structure's order.", "The formation energy is relative to bcc Ba, hcp Sc (ferromagnetic in r²SCAN, unlike the real metal; the moments lower that metal by about 40 meV per Sc atom), O₂ molecules and H₂ molecules.", "The gap in r²SCAN is typically 20 to 30% too narrow, by our tests."], "values": {"formation_energy_eV_per_atom": -2.796, "energy_above_hull_meV_per_atom": 12, "cohesive_energy_eV_per_atom": 5.5, "band_gap_eV": 4.13, "gap_is_direct": false, "least_direct_gap_eV": 4.26, "density_g_per_cm3": 5.22, "volume_Å3_per_atom": 16.74, "magnetic_order": "none", "dimensions_of_bonding": 3, "is_polar": true, "nearest_neighbours_Å": {"Sc–O": 2.02, "Sc–H": 2.38, "Ba–H": 2.72, "Ba–O": 2.72}, "neighbours": {"Ba1": "1 H at 2.72 Å and 8 O (4 at 2.85 and 4 at 2.96 Å)", "Ba2": "5 O (4 at 2.72 and 1 at 2.75 Å) and 4 H at 2.96 Å", "Sc": "5 O (1 at 2.02 and 4 at 2.09 Å) and 1 H at 2.38 Å [ScO₅ square pyramid]", "O1": "1 Sc at 2.02 Å and 5 Ba (1 at 2.75 and 4 at 2.96 Å)", "O2": "2 Sc at 2.09 Å (166° apart) and 4 Ba (2 at 2.72 and 2 at 2.85 Å)", "H": "1 Sc at 2.38 Å and 5 Ba (1 at 2.72 and 4 at 2.96 Å)"}, "shortest_distances_of_other_pairs_Å": {"Ba–Sc": 3.39, "Ba–Ba": 3.71}, "lowest_mixture_of_other_formulas": [{"formula": "Ba3Sc2H2O5", "space_group": "I4/mmm", "share_of_atoms": 0.857, "formation_energy_eV_per_atom": -2.793, "structure_is_by_analogy": true}, {"formula": "BaO", "space_group": "Fm-3m", "share_of_atoms": 0.143, "formation_energy_eV_per_atom": -2.759, "structure_is_from": "the Materials Project"}], "energy_above_that_mixture_meV_per_atom": -8}, "structure": {"cell": {"a": 4.154, "c": 13.579}, "sites": [["Ba", "2a", 0, 0, 0], ["Ba", "2a", 0, 0, 0.2732], ["Sc", "2a", 0, 0, 0.6243], ["O", "2a", 0, 0, 0.4756], ["O", "4b", 0, 0.5, 0.1433], ["H", "2a", 0, 0, 0.7999]], "relaxed_in": "r²SCAN", "before_relaxation": {"source": "a calculated one, made by putting other elements into a structure from the Materials Project or the Crystallography Open Database and relaxing it with the learned potential PET-OMat", "space_group": "I4mm", "cell": {"a": 4.194, "c": 13.7}, "sites": [["Ba", "2a", 0, 0, 0], ["Ba", "2a", 0, 0, 0.2734], ["Sc", "2a", 0, 0, 0.6241], ["O", "2a", 0, 0, 0.4757], ["O", "4b", 0, 0.5, 0.1437], ["H", "2a", 0, 0, 0.8009]]}}, "notes_on_the_results": {"notes": ["Through its 8 O and 1 H, Ba1 shares faces with 5 Ba and 4 Sc, edges with 4 Ba, and corners with 8 Ba and 1 Sc. Through its 5 O and 4 H, Ba2 shares faces with 5 Ba and 4 Sc, edges with 4 Ba, and corners with 8 Ba and 1 Sc. Through its 5 O and 1 H, Sc shares faces with 8 Ba, and corners with 2 Ba and 4 Sc (Sc–O–Sc 166°).", "The crystal lies 12 meV per atom above another structure of this formula, one built by analogy with a form of Ba₂ScO₃F, in space group P4/nmm. That structure has a formation energy of −2.808 eV per atom and 17.0 Å³ per atom, and is listed with 14 atoms in its primitive cell. On its own mesh of k-points, that structure's gap is 4.0 eV in r²SCAN.", "No moments survive from a start with parallel spins.", "The band gap is indirect, from a point near k = (0.23, 0, 0.02) to the zone-boundary point k = (0, 0, 1). The least direct gap lies at a point near k = (0.05, 0.01, 1). Here k is in the reciprocal axes of the conventional cell."]}, "run_times": {"relaxation_and_ground_state": ["r²SCAN single point, 2 runs (7 atoms): 5 s (72 k-points, spin-polarised) and 8 s (400 k-points) on 4 vCPUs (AMD EPYC).", "r²SCAN relaxation (7 atoms, 72 k-points, 6 steps): 11 s on 4 vCPUs (AMD EPYC).", "r²SCAN single point with band energies, 3 runs (7 atoms, 72 k-points): from 6 s (bands at 10 k-points) to 10 s (bands at 54 k-points) on 4 vCPUs (AMD EPYC), summing to 24 s.", "Together these used 3.2 vCPU-minutes."]}}